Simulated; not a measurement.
{"pair": "Mg–Cs", "atomic_numbers": [12, 55], "series": ["Short-range repulsion between Mg and another atom", "Short-range repulsion between Cs and another atom"], "about": "The energy of two neutral atoms as they're pushed together, over that of the separate atoms in the same method. It sets how an ion scatters and slows in plasma etching, sputtering and implantation. Each value is that of the lowest electronic state found with the nuclei at rest. A real collision can be too fast to stay in that state, and can eject electrons, and in a solid the neighbours change the last few eV.", "method": "All-electron calculations in PySCF, spin-unrestricted, with scalar relativity (spin-free X2C), Gaussian nuclei, density fitting and no spin–orbit coupling. The basis is Dyall's uncontracted all-electron triple-zeta one, to which we added even-tempered diffuse functions, and d and f functions in its gaps. It has no counterpoise correction. Of the functionals, r²SCAN is the main one, and only ωB97M-V has a term for dispersion.", "search": "At each distance r²SCAN searched the spins and the numbers of filled σ, π, δ and φ orbitals, in the like double-zeta basis, with real orbitals and the symmetry C2v. It moved one electron at a time, tried the neighbouring distances' configurations and orbitals, and tried opposite spins on the two atoms. The other methods ranked up to twelve of its configurations within 2 eV of its lowest, in that basis. Its own lowest few and each of theirs were then run in the triple-zeta basis, where each method gives its lowest. They all start from r²SCAN's orbitals, so they can miss a state that it puts higher or lacks, as where Hartree–Fock would part the two spins further, or slide into another of the same symmetry. No solution's stability was tested, so one may be a saddle point, and too high. For each free atom, up to eight within 2 eV were run in every method. A d-block atom was also run from every high-spin filling of its s and d orbitals, and of their hybrids. Under about 100 eV, Hartree–Fock then made a like search of its own for the pair, and gives the lower of its two results. MP2 and CCSD(T) weren't run on that search's states.", "correlated_methods": "CCSD(T) is unrestricted MP2 in the triple-zeta basis, plus the difference between CCSD(T) and MP2 in the double-zeta one, without its highest empty orbitals. For the pair it's the lowest over the configurations that are lowest in r²SCAN, ωB97M-V or MP2. A run with an amplitude over 0.6 has broken down, and isn't counted, for the pair or for an atom. CCSD(T) also needs the same Hartree–Fock determinant in both bases. So under 100 eV it isn't given where a jump in the difference between their MP2 correlation energies suggests otherwise, as at about 0.2% of points. MP2 and CCSD(T) correlate the outer 29 of the 67 electrons, and are given only at distances where a gap still lies between those and the rest. In MP2 tests of four heavy pairs that freeze shallow shells, that raised the repulsion by up to 4% at 20 to 110 eV, and by up to 16% at a few eV.", "formulas": "ZBL, Kr–C and Molière aren't calculations of this pair. They're the general screened Coulomb formulas that simulators of sputtering and implantation use, with the last two on Firsov's screening length, as in SDTrimSP's manual (Mutzke et al., report IPP 2019-02).", "numerical_checks": "A sample of 89 pairs was searched again, about twice as widely. Atoms with open d shells are the hardest to search, and there is one such atom in 39 of those pairs, and two in 14. Of the sample's 1845 distances, the second search was over 0.05 eV lower at 5 (at worst by 0.08 eV, for Mg–La at 2.2 Å, or 4% of its energy of 2.11 eV), and the first at 4 (at worst by 0.12 eV, for Br–Zr at 2 Å, or 7.1% of its energy of -1.67 eV). At 24 test geometries of 12 pairs, a much finer grid, exact integrals on the same density, and dropping fewer nearly dependent functions each moved r²SCAN's repulsion by at most 0.004 eV, and at most 0.7%.", "lab_check": "This sort of pair hasn't been checked against measurements, which we have only for pairs of noble gases. Pairs of noble gases missed our check against 26 curves of 14 pairs, which were fitted to the scattering of fast beams between 1954 and 1974, and mostly come from one review (Leonas, Sov. Phys. Usp. 15, 266 (1973)). At the middles of those curves, from 0.4 to 78 eV, r²SCAN's closest approach is off by a mean 5.4% (the mark was 5%, the signed mean is +3.7% and the worst 13%), CCSD(T)'s by 5.4% and the ZBL formula's by 9.7%. In its changes between pairs, of a mean 0.61 Å, r²SCAN is off by 21% (the mark was a third), with the right sign in 219 of the 222 over 0.1 Å.", "free_atoms_in_r²SCAN": {"Mg": {"spin": 0, "highest_filled_level_eV": -4.82}, "Cs": {"spin": 1, "highest_filled_level_eV": -2.32}}, "energies_eV": [{"distance_Å": 0.2, "r²SCAN": 11411.0, "LDA": 11390.9, "PBE0": 11407.5, "ωB97M-V": 11412.1, "Hartree–Fock": 11426.0, "MP2": 11420.1, "CCSD(T)": 11420.8, "ZBL": 11646.7, "Kr–C": 11279.1, "Molière": 10980.9}, {"distance_Å": 0.25, "r²SCAN": 7045.2, "LDA": 7027.6, "PBE0": 7042.7, "ωB97M-V": 7046.7, "Hartree–Fock": 7059.7, "MP2": 7052.9, "CCSD(T)": 7053.9, "ZBL": 7168.4, "Kr–C": 6983.5, "Molière": 6963.7}, {"distance_Å": 0.3, "r²SCAN": 4694.1, "LDA": 4678.4, "PBE0": 4692.2, "ωB97M-V": 4696.0, "Hartree–Fock": 4709.0, "MP2": 4702.0, "CCSD(T)": 4703.0, "ZBL": 4670.8, "Kr–C": 4576.6, "Molière": 4717.6}, {"distance_Å": 0.35, "r²SCAN": 3254.4, "LDA": 3240.3, "PBE0": 3252.9, "ωB97M-V": 3256.5, "Hartree–Fock": 3269.5, "MP2": 3262.4, "CCSD(T)": 3263.2, "ZBL": 3175.0, "Kr–C": 3122.6, "Molière": 3345.1}, {"distance_Å": 0.4, "r²SCAN": 2298.1, "LDA": 2285.7, "PBE0": 2296.9, "ωB97M-V": 2300.1, "Hartree–Fock": 2312.6, "MP2": 2305.4, "CCSD(T)": 2306.0, "ZBL": 2230.9, "Kr–C": 2197.0, "Molière": 2449.7}, {"distance_Å": 0.45, "r²SCAN": 1666.6, "LDA": 1656.4, "PBE0": 1666.0, "ωB97M-V": 1668.8, "Hartree–Fock": 1679.1, "MP2": 1673.6, "CCSD(T)": 1674.2, "ZBL": 1609.8, "Kr–C": 1584.3, "Molière": 1836.4}, {"distance_Å": 0.5, "r²SCAN": 1241.4, "LDA": 1232.2, "PBE0": 1241.0, "ωB97M-V": 1243.5, "Hartree–Fock": 1253.4, "MP2": 1247.6, "CCSD(T)": 1248.3, "ZBL": 1187.3, "Kr–C": 1166.0, "Molière": 1400.6}, {"distance_Å": 0.6, "r²SCAN": 741.2, "LDA": 733.8, "PBE0": 740.6, "ωB97M-V": 742.2, "Hartree–Fock": 751.5, "MP2": 745.1, "CCSD(T)": 745.7, "ZBL": 680.0, "Kr–C": 663.5, "Molière": 845.1}, {"distance_Å": 0.7, "r²SCAN": 457.7, "LDA": 452.0, "PBE0": 457.3, "ωB97M-V": 458.6, "Hartree–Fock": 465.7, "MP2": 460.0, "CCSD(T)": 460.6, "ZBL": 410.3, "Kr–C": 397.5, "Molière": 527.2}, {"distance_Å": 0.8, "r²SCAN": 285.6, "LDA": 281.5, "PBE0": 285.5, "ωB97M-V": 286.6, "Hartree–Fock": 291.4, "MP2": 287.1, "CCSD(T)": 287.5, "ZBL": 257.3, "Kr–C": 247.6, "Molière": 336.4}, {"distance_Å": 0.9, "r²SCAN": 184.7, "LDA": 181.6, "PBE0": 184.8, "ωB97M-V": 185.6, "Hartree–Fock": 188.8, "MP2": 185.9, "CCSD(T)": 185.9, "ZBL": 166.3, "Kr–C": 158.8, "Molière": 218.2}, {"distance_Å": 1.0, "r²SCAN": 125.1, "LDA": 122.7, "PBE0": 125.2, "ωB97M-V": 125.9, "Hartree–Fock": 128.3, "MP2": 125.9, "CCSD(T)": 125.9, "ZBL": 110.1, "Kr–C": 104.2, "Molière": 143.4}, {"distance_Å": 1.1, "r²SCAN": 88.38, "LDA": 86.44, "PBE0": 88.51, "ωB97M-V": 89.05, "Hartree–Fock": 91.03, "MP2": 89.02, "CCSD(T)": 88.93, "ZBL": 74.41, "Kr–C": 69.58, "Molière": 95.18}, {"distance_Å": 1.2, "r²SCAN": 64.19, "LDA": 62.61, "PBE0": 64.29, "ωB97M-V": 64.81, "Hartree–Fock": 66.62, "MP2": 64.65, "CCSD(T)": 64.64, "ZBL": 51.21, "Kr–C": 47.09, "Molière": 63.71}, {"distance_Å": 1.3, "r²SCAN": 47.24, "LDA": 45.82, "PBE0": 47.3, "ωB97M-V": 47.74, "Hartree–Fock": 49.52, "MP2": 47.57, "CCSD(T)": 47.64, "ZBL": 35.82, "Kr–C": 32.21, "Molière": 42.94}, {"distance_Å": 1.4, "r²SCAN": 34.87, "LDA": 33.6, "PBE0": 34.89, "ωB97M-V": 35.29, "Hartree–Fock": 36.97, "MP2": 35.14, "CCSD(T)": 35.22, "ZBL": 25.43, "Kr–C": 22.22, "Molière": 29.12}, {"distance_Å": 1.5, "r²SCAN": 25.73, "LDA": 24.64, "PBE0": 25.75, "ωB97M-V": 26.11, "Hartree–Fock": 27.62, "MP2": 25.98, "CCSD(T)": 26.04, "ZBL": 18.3, "Kr–C": 15.44, "Molière": 19.84}, {"distance_Å": 1.6, "r²SCAN": 19.02, "LDA": 18.1, "PBE0": 19.05, "ωB97M-V": 19.38, "Hartree–Fock": 20.7, "MP2": 19.28, "CCSD(T)": 19.32, "ZBL": 13.34, "Kr–C": 10.79, "Molière": 13.59}, {"distance_Å": 1.8, "r²SCAN": 10.59, "LDA": 9.998, "PBE0": 10.67, "ωB97M-V": 10.96, "Hartree–Fock": 11.91, "MP2": 10.93, "CCSD(T)": 10.92, "ZBL": 7.332, "Kr–C": 5.336, "Molière": 6.439}, {"distance_Å": 2.0, "r²SCAN": 6.153, "LDA": 5.79, "PBE0": 6.273, "ωB97M-V": 6.555, "Hartree–Fock": 7.3, "MP2": 6.575, "CCSD(T)": 6.524, "ZBL": 4.19, "Kr–C": 2.678, "Molière": 3.09}, {"distance_Å": 2.2, "r²SCAN": 3.74, "LDA": 3.51, "PBE0": 3.865, "ωB97M-V": 4.15, "Hartree–Fock": 4.803, "MP2": 4.207, "CCSD(T)": 4.141, "ZBL": 2.472, "Kr–C": 1.358, "Molière": 1.498}, {"distance_Å": 2.4, "r²SCAN": 2.339, "LDA": 2.189, "PBE0": 2.452, "ωB97M-V": 2.733, "Hartree–Fock": 3.277, "MP2": 2.813, "CCSD(T)": 2.75, "ZBL": 1.496, "Kr–C": 0.695, "Molière": 0.732}, {"distance_Å": 2.6, "r²SCAN": 1.479, "LDA": 1.385, "PBE0": 1.575, "ωB97M-V": 1.844, "Hartree–Fock": 2.296, "MP2": 1.936, "CCSD(T)": 1.881, "ZBL": 0.923, "Kr–C": 0.358, "Molière": 0.36}, {"distance_Å": 2.8, "r²SCAN": 0.94, "LDA": 0.892, "PBE0": 1.022, "ωB97M-V": 1.259, "Hartree–Fock": 1.643, "MP2": 1.267, "CCSD(T)": 1.276, "ZBL": 0.579, "Kr–C": 0.186, "Molière": 0.178}, {"distance_Å": 3.0, "r²SCAN": 0.607, "LDA": 0.449, "PBE0": 0.687, "ωB97M-V": 0.777, "Hartree–Fock": 1.183, "MP2": 0.799, "CCSD(T)": 0.798, "ZBL": 0.367, "Kr–C": 0.097, "Molière": 0.089}, {"distance_Å": 3.25, "r²SCAN": 0.291, "LDA": 0.101, "PBE0": 0.293, "ωB97M-V": 0.39, "Hartree–Fock": 0.719, "MP2": 0.423, "CCSD(T)": 0.408, "ZBL": 0.211, "Kr–C": 0.043, "Molière": 0.037}, {"distance_Å": 3.5, "r²SCAN": 0.042, "LDA": -0.091, "PBE0": 0.057, "ωB97M-V": 0.165, "Hartree–Fock": 0.426, "MP2": 0.203, "CCSD(T)": 0.178, "ZBL": 0.122, "Kr–C": 0.019, "Molière": 0.016}, {"distance_Å": 3.75, "r²SCAN": -0.093, "LDA": -0.184, "PBE0": -0.069, "ωB97M-V": 0.042, "Hartree–Fock": 0.246, "MP2": 0.083, "CCSD(T)": 0.052, "ZBL": 0.072, "Kr–C": 0.009, "Molière": 0.007}], "closest_approach": {"about": "The turning point of a head-on collision with that energy in the centre-of-mass frame, by interpolating each method's energies.", "values": [{"energy_eV": 1, "distance_Å": {"r²SCAN": 2.772, "LDA": 2.753, "PBE0": 2.811, "ωB97M-V": 2.9, "Hartree–Fock": 3.088, "MP2": 2.905, "CCSD(T)": 2.908, "ZBL": 2.566, "Kr–C": 2.291, "Molière": 2.313}, "formulas'_errors_in_%_of_r²SCAN's_distance": {"ZBL": -7.4, "Kr–C": -17.4, "Molière": -16.6}, "of_the_methods_but_Hartree–Fock": {"spread_in_%_of_r²SCAN's_distance": 5.6, "against_ZBL": "all stop the atoms farther apart"}}, {"energy_eV": 3, "distance_Å": {"r²SCAN": 2.293, "LDA": 2.266, "PBE0": 2.31, "ωB97M-V": 2.354, "Hartree–Fock": 2.448, "MP2": 2.367, "CCSD(T)": 2.356, "ZBL": 2.125, "Kr–C": 1.967, "Molière": 2.008}, "formulas'_errors_in_%_of_r²SCAN's_distance": {"ZBL": -7.3, "Kr–C": -14.2, "Molière": -12.4}, "of_the_methods_but_Hartree–Fock": {"spread_in_%_of_r²SCAN's_distance": 4.4, "against_ZBL": "all stop the atoms farther apart"}}, {"energy_eV": 10, "distance_Å": {"r²SCAN": 1.82, "LDA": 1.8, "PBE0": 1.824, "ωB97M-V": 1.834, "Hartree–Fock": 1.869, "MP2": 1.833, "CCSD(T)": 1.833, "ZBL": 1.695, "Kr–C": 1.621, "Molière": 1.682}, "formulas'_errors_in_%_of_r²SCAN's_distance": {"ZBL": -6.9, "Kr–C": -10.9, "Molière": -7.6}, "of_the_methods_but_Hartree–Fock": {"spread_in_%_of_r²SCAN's_distance": 1.9, "against_ZBL": "all stop the atoms farther apart"}}, {"energy_eV": 30, "distance_Å": {"r²SCAN": 1.449, "LDA": 1.437, "PBE0": 1.45, "ωB97M-V": 1.454, "Hartree–Fock": 1.472, "MP2": 1.452, "CCSD(T)": 1.453, "ZBL": 1.351, "Kr–C": 1.319, "Molière": 1.392}, "formulas'_errors_in_%_of_r²SCAN's_distance": {"ZBL": -6.8, "Kr–C": -9.0, "Molière": -3.9}, "of_the_methods_but_Hartree–Fock": {"spread_in_%_of_r²SCAN's_distance": 1.2, "against_ZBL": "all stop the atoms farther apart"}}, {"energy_eV": 100, "distance_Å": {"r²SCAN": 1.063, "LDA": 1.057, "PBE0": 1.064, "ωB97M-V": 1.065, "Hartree–Fock": 1.072, "MP2": 1.065, "CCSD(T)": 1.065, "ZBL": 1.024, "Kr–C": 1.01, "Molière": 1.088}, "formulas'_errors_in_%_of_r²SCAN's_distance": {"ZBL": -3.7, "Kr–C": -5.0, "Molière": 2.3}, "of_the_methods_but_Hartree–Fock": {"spread_in_%_of_r²SCAN's_distance": 0.8, "against_ZBL": "all stop the atoms farther apart"}}, {"energy_eV": 300, "distance_Å": {"r²SCAN": 0.789, "LDA": 0.786, "PBE0": 0.789, "ωB97M-V": 0.79, "Hartree–Fock": 0.794, "MP2": 0.79, "CCSD(T)": 0.791, "ZBL": 0.766, "Kr–C": 0.759, "Molière": 0.826}, "formulas'_errors_in_%_of_r²SCAN's_distance": {"ZBL": -2.9, "Kr–C": -3.9, "Molière": 4.7}, "of_the_methods_but_Hartree–Fock": {"spread_in_%_of_r²SCAN's_distance": 0.6, "against_ZBL": "all stop the atoms farther apart"}}, {"energy_eV": 1000, "distance_Å": {"r²SCAN": 0.54, "LDA": 0.539, "PBE0": 0.54, "ωB97M-V": 0.541, "Hartree–Fock": 0.543, "MP2": 0.541, "CCSD(T)": 0.541, "ZBL": 0.53, "Kr–C": 0.526, "Molière": 0.566}, "formulas'_errors_in_%_of_r²SCAN's_distance": {"ZBL": -2.0, "Kr–C": -2.6, "Molière": 4.7}, "of_the_methods_but_Hartree–Fock": {"spread_in_%_of_r²SCAN's_distance": 0.5, "against_ZBL": "all stop the atoms farther apart"}}, {"energy_eV": 3000, "distance_Å": {"r²SCAN": 0.3615, "LDA": 0.3608, "PBE0": 0.3614, "ωB97M-V": 0.3616, "Hartree–Fock": 0.3622, "MP2": 0.3618, "CCSD(T)": 0.3619, "ZBL": 0.3578, "Kr–C": 0.3555, "Molière": 0.367}, "formulas'_errors_in_%_of_r²SCAN's_distance": {"ZBL": -1.0, "Kr–C": -1.6, "Molière": 1.5}, "of_the_methods_but_Hartree–Fock": {"spread_in_%_of_r²SCAN's_distance": 0.3, "against_ZBL": "all stop the atoms farther apart"}}]}, "momentum_transfer_cross_section": {"about": "The classical scattering integral of 1 − cos θ over the impact area, at that energy in the centre-of-mass frame, by our own quadrature. A calculated curve counts only where it's positive, so the pair's attraction is left out. The nuclear stopping is the energy that the moving atom loses to one at rest, integrated over the impact area, and so is that area times half its loss in a head-on collision. It's for the elements' mean masses, and leaves out electronic stopping.", "values": [{"energy_eV": 100, "area_Å²": {"r²SCAN": 4.35, "LDA": 4.29, "PBE0": 4.35, "ωB97M-V": 4.37, "Hartree–Fock": 4.43, "MP2": 4.36, "CCSD(T)": 4.36, "ZBL": 3.91, "Kr–C": 3.79, "Molière": 4.34}, "formulas'_errors_in_%_of_r²SCAN's_area": {"ZBL": -10.2, "Kr–C": -12.8, "Molière": -0.3}, "nuclear_stopping": {"Mg on Cs": {"energy_in_the_laboratory_eV": 118, "eV_Å²": {"r²SCAN": 135.0, "ZBL": 121.0}}, "Cs on Mg": {"energy_in_the_laboratory_eV": 647, "eV_Å²": {"r²SCAN": 736.0, "ZBL": 661.0}}}}, {"energy_eV": 300, "area_Å²": {"r²SCAN": 2.4, "LDA": 2.38, "PBE0": 2.4, "ωB97M-V": 2.4, "Hartree–Fock": 2.42, "MP2": 2.4, "CCSD(T)": 2.41, "ZBL": 2.26, "Kr–C": 2.21, "Molière": 2.61}, "formulas'_errors_in_%_of_r²SCAN's_area": {"ZBL": -5.8, "Kr–C": -7.7, "Molière": 8.9}, "nuclear_stopping": {"Mg on Cs": {"energy_in_the_laboratory_eV": 355, "eV_Å²": {"r²SCAN": 222.0, "ZBL": 210.0}}, "Cs on Mg": {"energy_in_the_laboratory_eV": 1940, "eV_Å²": {"r²SCAN": 1220.0, "ZBL": 1150.0}}}}, {"energy_eV": 1000, "area_Å²": {"r²SCAN": 1.19, "LDA": 1.18, "PBE0": 1.19, "ωB97M-V": 1.19, "Hartree–Fock": 1.2, "MP2": 1.2, "CCSD(T)": 1.2, "ZBL": 1.13, "Kr–C": 1.11, "Molière": 1.31}, "formulas'_errors_in_%_of_r²SCAN's_area": {"ZBL": -5.3, "Kr–C": -6.7, "Molière": 9.9}, "nuclear_stopping": {"Mg on Cs": {"energy_in_the_laboratory_eV": 1183, "eV_Å²": {"r²SCAN": 369.0, "ZBL": 349.0}}, "Cs on Mg": {"energy_in_the_laboratory_eV": 6468, "eV_Å²": {"r²SCAN": 2020.0, "ZBL": 1910.0}}}}, {"energy_eV": 3000, "area_Å²": {"r²SCAN": 0.557, "LDA": 0.554, "PBE0": 0.556, "ωB97M-V": 0.557, "Hartree–Fock": 0.56, "MP2": 0.558, "CCSD(T)": 0.558, "ZBL": 0.542, "Kr–C": 0.536, "Molière": 0.598}, "formulas'_errors_in_%_of_r²SCAN's_area": {"ZBL": -2.6, "Kr–C": -3.7, "Molière": 7.3}, "nuclear_stopping": {"Mg on Cs": {"energy_in_the_laboratory_eV": 3549, "eV_Å²": {"r²SCAN": 516.0, "ZBL": 503.0}}, "Cs on Mg": {"energy_in_the_laboratory_eV": 19405, "eV_Å²": {"r²SCAN": 2820.0, "ZBL": 2750.0}}}}]}, "electronic_states": {"about": "In r²SCAN. The screening is the energy as a share of the bare nuclei's repulsion. The spin is the excess of electrons with one spin over those with the other, or 2S. Where S² is well over S(S + 1), the determinant mixes several spin states, and its spin needn't be the true ground state's. Other methods' spins are given where their lowest configuration's differs. A dipole is positive if the second atom's end is. The next configuration's energy is over the lowest's, and is given only where one that was run lies within 1 eV. It has to differ in its numbers of σ, π, δ or φ electrons, or of doubly filled orbitals.", "values": [{"distance_Å": 0.2, "screening": 0.24, "electrons": "27 σ, 28 π, 12 δ", "spin": 1, "S²": 0.75, "highest_filled_level_eV": -2.37, "dipole_D": -1.31, "next_configuration_eV": 0.15, "starts_tried": 9}, {"distance_Å": 0.25, "screening": 0.185, "electrons": "27 σ, 28 π, 12 δ", "spin": 1, "S²": 0.75, "highest_filled_level_eV": -2.18, "dipole_D": -1.23, "next_configuration_eV": 0.33, "starts_tried": 8}, {"distance_Å": 0.3, "screening": 0.148, "electrons": "27 σ, 28 π, 12 δ", "spin": 1, "S²": 0.75, "highest_filled_level_eV": -2.2, "dipole_D": 0.36, "next_configuration_eV": 0.32, "starts_tried": 8}, {"distance_Å": 0.35, "screening": 0.12, "electrons": "27 σ, 28 π, 12 δ", "spin": 1, "S²": 0.75, "highest_filled_level_eV": -2.19, "dipole_D": -0.37, "next_configuration_eV": 0.03, "starts_tried": 14}, {"distance_Å": 0.4, "screening": 0.0967, "electrons": "26 σ, 29 π, 12 δ", "spin": 1, "S²": 0.76, "highest_filled_level_eV": -1.84, "dipole_D": -2.29, "next_configuration_eV": 0.24, "starts_tried": 19}, {"distance_Å": 0.45, "screening": 0.0789, "electrons": "27 σ, 29 π, 11 δ", "spin": 3, "S²": 3.76, "highest_filled_level_eV": -2.57, "dipole_D": -1.45, "spin_in_other_methods": {"Hartree–Fock": 5, "MP2": 5}, "next_configuration_eV": 0.62, "starts_tried": 23}, {"distance_Å": 0.5, "screening": 0.0653, "electrons": "28 σ, 29 π, 10 δ", "spin": 3, "S²": 3.88, "highest_filled_level_eV": -2.89, "dipole_D": -0.08, "spin_in_other_methods": {"Hartree–Fock": 5, "MP2": 5}, "next_configuration_eV": 0.24, "starts_tried": 26}, {"distance_Å": 0.6, "screening": 0.0468, "electrons": "30 σ, 28 π, 9 δ", "spin": 1, "S²": 0.75, "highest_filled_level_eV": -3.32, "dipole_D": 3.54, "next_configuration_eV": 0.93, "starts_tried": 21}, {"distance_Å": 0.7, "screening": 0.0337, "electrons": "30 σ, 29 π, 8 δ", "spin": 1, "S²": 0.89, "highest_filled_level_eV": -3.11, "dipole_D": 3.7, "next_configuration_eV": 0.33, "starts_tried": 16}, {"distance_Å": 0.8, "screening": 0.024, "electrons": "30 σ, 29 π, 8 δ", "spin": 1, "S²": 1.17, "highest_filled_level_eV": -3.12, "dipole_D": 4.7, "spin_in_other_methods": {"Hartree–Fock": 3}, "next_configuration_eV": 0.08, "starts_tried": 19}, {"distance_Å": 0.9, "screening": 0.0175, "electrons": "29 σ, 30 π, 8 δ", "spin": 3, "S²": 3.76, "highest_filled_level_eV": -2.87, "dipole_D": 4.45, "spin_in_other_methods": {"LDA": 1, "PBE0": 1, "ωB97M-V": 1, "MP2": 1, "CCSD(T)": 1}, "next_configuration_eV": 0.03, "starts_tried": 19}, {"distance_Å": 1.0, "screening": 0.0132, "electrons": "30 σ, 28 π, 9 δ", "spin": 1, "S²": 0.78, "highest_filled_level_eV": -2.96, "dipole_D": 5.32, "spin_in_other_methods": {"Hartree–Fock": 3}, "next_configuration_eV": 0.03, "starts_tried": 19}, {"distance_Å": 1.1, "screening": 0.0102, "electrons": "30 σ, 29 π, 8 δ", "spin": 1, "S²": 1.09, "highest_filled_level_eV": -2.86, "dipole_D": 5.28, "spin_in_other_methods": {"Hartree–Fock": 3}, "next_configuration_eV": 0.02, "starts_tried": 19}, {"distance_Å": 1.2, "screening": 0.00811, "electrons": "30 σ, 29 π, 8 δ", "spin": 1, "S²": 0.93, "highest_filled_level_eV": -2.74, "dipole_D": 5.35, "spin_in_other_methods": {"Hartree–Fock": 3}, "next_configuration_eV": 0.2, "starts_tried": 18}, {"distance_Å": 1.3, "screening": 0.00646, "electrons": "30 σ, 29 π, 8 δ", "spin": 1, "S²": 0.86, "highest_filled_level_eV": -2.65, "dipole_D": 5.42, "spin_in_other_methods": {"Hartree–Fock": 3}, "next_configuration_eV": 0.4, "starts_tried": 18}, {"distance_Å": 1.4, "screening": 0.00514, "electrons": "30 σ, 29 π, 8 δ", "spin": 1, "S²": 0.82, "highest_filled_level_eV": -2.6, "dipole_D": 5.53, "next_configuration_eV": 0.46, "starts_tried": 14}, {"distance_Å": 1.5, "screening": 0.00406, "electrons": "30 σ, 29 π, 8 δ", "spin": 1, "S²": 0.81, "highest_filled_level_eV": -2.6, "dipole_D": 5.72, "next_configuration_eV": 0.45, "starts_tried": 14}, {"distance_Å": 1.6, "screening": 0.0032, "electrons": "30 σ, 29 π, 8 δ", "spin": 1, "S²": 0.8, "highest_filled_level_eV": -2.61, "dipole_D": 5.96, "spin_in_other_methods": {"Hartree–Fock": 3}, "next_configuration_eV": 0.42, "starts_tried": 14}, {"distance_Å": 1.8, "screening": 0.002, "electrons": "30 σ, 29 π, 8 δ", "spin": 1, "S²": 0.79, "highest_filled_level_eV": -2.61, "dipole_D": 6.45, "spin_in_other_methods": {"Hartree–Fock": 3}, "next_configuration_eV": 0.37, "starts_tried": 18}, {"distance_Å": 2.0, "screening": 0.00129, "electrons": "30 σ, 29 π, 8 δ", "spin": 1, "S²": 0.79, "highest_filled_level_eV": -2.54, "dipole_D": 6.83, "spin_in_other_methods": {"Hartree–Fock": 3}, "next_configuration_eV": 0.42, "starts_tried": 14}, {"distance_Å": 2.2, "screening": 0.000866, "electrons": "30 σ, 29 π, 8 δ", "spin": 1, "S²": 0.79, "highest_filled_level_eV": -2.38, "dipole_D": 7.06, "next_configuration_eV": 0.59, "starts_tried": 14}, {"distance_Å": 2.4, "screening": 0.000591, "electrons": "30 σ, 29 π, 8 δ", "spin": 1, "S²": 0.79, "highest_filled_level_eV": -2.21, "dipole_D": 7.2, "next_configuration_eV": 0.57, "starts_tried": 14}, {"distance_Å": 2.6, "screening": 0.000405, "electrons": "30 σ, 29 π, 8 δ", "spin": 1, "S²": 0.78, "highest_filled_level_eV": -2.05, "dipole_D": 7.35, "next_configuration_eV": 0.43, "starts_tried": 15}, {"distance_Å": 2.8, "screening": 0.000277, "electrons": "30 σ, 29 π, 8 δ", "spin": 1, "S²": 0.78, "highest_filled_level_eV": -1.92, "dipole_D": 7.58, "next_configuration_eV": 0.27, "starts_tried": 15}, {"distance_Å": 3.0, "screening": 0.000192, "electrons": "30 σ, 29 π, 8 δ", "spin": 1, "S²": 0.77, "highest_filled_level_eV": -1.81, "dipole_D": 7.9, "next_configuration_eV": 0.1, "starts_tried": 15}, {"distance_Å": 3.25, "screening": 9.95e-05, "electrons": "31 σ, 28 π, 8 δ", "spin": 1, "S²": 0.76, "highest_filled_level_eV": -2.24, "dipole_D": 1.45, "next_configuration_eV": 0.09, "starts_tried": 15}, {"distance_Å": 3.5, "screening": 1.56e-05, "electrons": "31 σ, 28 π, 8 δ", "spin": 1, "S²": 0.76, "highest_filled_level_eV": -2.27, "dipole_D": 2.07, "next_configuration_eV": 0.27, "starts_tried": 15}, {"distance_Å": 3.75, "screening": -3.66e-05, "electrons": "31 σ, 28 π, 8 δ", "spin": 1, "S²": 0.76, "highest_filled_level_eV": -2.3, "dipole_D": 2.52, "next_configuration_eV": 0.42, "starts_tried": 11}]}, "convergence_with_the_basis": [{"distance_Å": 0.35, "r²SCAN_eV": {"double_zeta": 3296.8, "triple_zeta": 3254.4, "quadruple_zeta": 3245.5}, "triple_over_quadruple_in_%": 0.3}, {"distance_Å": 0.8, "r²SCAN_eV": {"double_zeta": 288.7, "triple_zeta": 285.6, "quadruple_zeta": 285.3}, "triple_over_quadruple_in_%": 0.1}, {"distance_Å": 1.5, "r²SCAN_eV": {"double_zeta": 25.9, "triple_zeta": 25.73, "quadruple_zeta": 25.68}, "triple_over_quadruple_in_%": 0.2}, {"distance_Å": 2.4, "r²SCAN_eV": {"double_zeta": 2.433, "triple_zeta": 2.339, "quadruple_zeta": 2.325}, "triple_over_quadruple_in_%": 0.6}], "against_VASP": {"about": "How close VASP's PAW files can come. These are other runs than those above: r²SCAN without spin and with Fermi smearing of 0.3 eV, for the pair and its atoms, so that both codes treat spin and occupations alike. The values are free energies. VASP had its PBE-made files, a cubic box of 11 Å and the stated cutoff. Its error is against PySCF with all electrons, and includes those of its frozen cores, its overlapping spheres, its cutoff and its box, and that of PySCF's basis. The box's reached 3.5% in tests with Cs, at 3 eV. VASP's error is given as a percentage only where the all-electron repulsion is over 3 eV. A null is a run that didn't converge or finish, as VASP's may not where its spheres overlap far.", "values": [{"distance_Å": 0.8, "all_electrons_eV": 285.5, "VASP_eV": {"Mg and Cs_sv at 400 eV": 160.0, "Mg_pv and Cs_sv at 500 eV": 310.1, "Mg_sv_GW and Cs_sv_GW at 900 eV": 299.1}, "error_in_%": {"Mg and Cs_sv at 400 eV": -43.9, "Mg_pv and Cs_sv at 500 eV": 8.6, "Mg_sv_GW and Cs_sv_GW at 900 eV": 4.8}}, {"distance_Å": 0.9, "all_electrons_eV": 184.6, "VASP_eV": {"Mg and Cs_sv at 400 eV": 127.7, "Mg_pv and Cs_sv at 500 eV": 213.6, "Mg_sv_GW and Cs_sv_GW at 900 eV": 212.2}, "error_in_%": {"Mg and Cs_sv at 400 eV": -30.8, "Mg_pv and Cs_sv at 500 eV": 15.7, "Mg_sv_GW and Cs_sv_GW at 900 eV": 15.0}}, {"distance_Å": 1.0, "all_electrons_eV": 124.9, "VASP_eV": {"Mg and Cs_sv at 400 eV": 102.2, "Mg_pv and Cs_sv at 500 eV": 148.0, "Mg_sv_GW and Cs_sv_GW at 900 eV": 152.6}, "error_in_%": {"Mg and Cs_sv at 400 eV": -18.2, "Mg_pv and Cs_sv at 500 eV": 18.5, "Mg_sv_GW and Cs_sv_GW at 900 eV": 22.2}}, {"distance_Å": 1.1, "all_electrons_eV": 88.16, "VASP_eV": {"Mg and Cs_sv at 400 eV": 81.02, "Mg_pv and Cs_sv at 500 eV": 103.4, "Mg_sv_GW and Cs_sv_GW at 900 eV": 110.2}, "error_in_%": {"Mg and Cs_sv at 400 eV": -8.1, "Mg_pv and Cs_sv at 500 eV": 17.3, "Mg_sv_GW and Cs_sv_GW at 900 eV": 25.0}}, {"distance_Å": 1.2, "all_electrons_eV": 64.02, "VASP_eV": {"Mg and Cs_sv at 400 eV": 62.97, "Mg_pv and Cs_sv at 500 eV": 72.73, "Mg_sv_GW and Cs_sv_GW at 900 eV": 78.96}, "error_in_%": {"Mg and Cs_sv at 400 eV": -1.7, "Mg_pv and Cs_sv at 500 eV": 13.6, "Mg_sv_GW and Cs_sv_GW at 900 eV": 23.3}}, {"distance_Å": 1.3, "all_electrons_eV": 47.1, "VASP_eV": {"Mg and Cs_sv at 400 eV": 47.86, "Mg_pv and Cs_sv at 500 eV": 51.43, "Mg_sv_GW and Cs_sv_GW at 900 eV": 55.42}, "error_in_%": {"Mg and Cs_sv at 400 eV": 1.6, "Mg_pv and Cs_sv at 500 eV": 9.2, "Mg_sv_GW and Cs_sv_GW at 900 eV": 17.7}}, {"distance_Å": 1.4, "all_electrons_eV": 34.74, "VASP_eV": {"Mg and Cs_sv at 400 eV": 35.77, "Mg_pv and Cs_sv at 500 eV": 36.64, "Mg_sv_GW and Cs_sv_GW at 900 eV": 38.42}, "error_in_%": {"Mg and Cs_sv at 400 eV": 3.0, "Mg_pv and Cs_sv at 500 eV": 5.5, "Mg_sv_GW and Cs_sv_GW at 900 eV": 10.6}}, {"distance_Å": 1.5, "all_electrons_eV": 25.6, "VASP_eV": {"Mg and Cs_sv at 400 eV": 26.49, "Mg_pv and Cs_sv at 500 eV": 26.39, "Mg_sv_GW and Cs_sv_GW at 900 eV": 26.92}, "error_in_%": {"Mg and Cs_sv at 400 eV": 3.4, "Mg_pv and Cs_sv at 500 eV": 3.1, "Mg_sv_GW and Cs_sv_GW at 900 eV": 5.1}}, {"distance_Å": 1.6, "all_electrons_eV": 18.89, "VASP_eV": {"Mg and Cs_sv at 400 eV": 19.56, "Mg_pv and Cs_sv at 500 eV": 19.26, "Mg_sv_GW and Cs_sv_GW at 900 eV": 19.43}, "error_in_%": {"Mg and Cs_sv at 400 eV": 3.5, "Mg_pv and Cs_sv at 500 eV": 1.9, "Mg_sv_GW and Cs_sv_GW at 900 eV": 2.8}}, {"distance_Å": 1.8, "all_electrons_eV": 10.46, "VASP_eV": {"Mg and Cs_sv at 400 eV": 10.82, "Mg_pv and Cs_sv at 500 eV": 10.67, "Mg_sv_GW and Cs_sv_GW at 900 eV": 10.82}, "error_in_%": {"Mg and Cs_sv at 400 eV": 3.4, "Mg_pv and Cs_sv at 500 eV": 2.0, "Mg_sv_GW and Cs_sv_GW at 900 eV": 3.5}}, {"distance_Å": 2.0, "all_electrons_eV": 6.026, "VASP_eV": {"Mg and Cs_sv at 400 eV": 6.231, "Mg_pv and Cs_sv at 500 eV": 6.198, "Mg_sv_GW and Cs_sv_GW at 900 eV": 6.23}, "error_in_%": {"Mg and Cs_sv at 400 eV": 3.4, "Mg_pv and Cs_sv at 500 eV": 2.9, "Mg_sv_GW and Cs_sv_GW at 900 eV": 3.4}}]}, "run_times": ["a free atom's levels in PySCF, in r²SCAN and then Hartree–Fock, to choose its frozen core, 2 runs (1 atoms): 2 to 6 s each on 16 vCPUs (AMD EPYC).", "all-electron runs of a free atom in PySCF: a search of its configurations in r²SCAN, and then LDA, PBE0, ωB97M-V, Hartree–Fock, MP2 and CCSD(T), 2 runs (1 atoms): 10 to 116 s each on 16 vCPUs (AMD EPYC).", "all-electron runs of the pair at each distance in PySCF: a search of its configurations in r²SCAN, and then LDA, PBE0, ωB97M-V, Hartree–Fock, MP2 and CCSD(T) (2 atoms): 3,062 s on 32 vCPUs (AMD EPYC).", "a search of the pair's configurations, in all-electron Hartree–Fock in PySCF (2 atoms): 1,222 s on 16 vCPUs (AMD EPYC).", "all-electron r²SCAN single points without spin in PySCF, of the pair and its atoms (2 atoms): 68 s on 16 vCPUs (AMD EPYC)."]}